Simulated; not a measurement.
{"formula": "Rb3NpO4(OH)2·3H2O", "space_group": "C2/c", "property": "phonon spectrum", "method": {"name": "harmonic phonons by finite displacements in r²SCAN", "program": "The DFT code for the forces and phonopy 4.13 for the interpolation, with our own scripts for the force constants and sums", "known_error": "In our tests of r²SCAN on insulators without moments, the highest optical frequency at Γ, without any longitudinal shift, was typically 1.3% from the measured one (91 crystals) and the entropy at 298 K 1.2% (62), with nine in ten within about 6 and 4%, but one soft polar mode was 30% too low."}, "notes": ["The force constants are from frozen waves at 6 distinct wavevectors, on a superlattice that is at least 15 Å across.", "The LO–TO splitting is from Born charges and ε∞ found by perturbation theory with r²SCAN.", "The optical frequencies at Γ are without the shift of the longitudinal modes.", "The sums over the modes are given whether or not the crystal survives to each temperature, and leave out anharmonicity and thermal expansion.", "An instability between the calculated wavevectors could be missed, as could a weak one to a uniform strain.", "The Debye temperature is that of a Debye spectrum with the same mean frequency, and can lie far from the usual one, which rests on the sound waves.", "The dispersion's lines are in the reciprocal axes of the conventional cell, and run from Γ up to the wave that doubles the primitive cell. A point with * is interpolated, which is least sure for the lowest branches, and can make a real mode imaginary. At ζ = 0 the longitudinal modes have their shift for that direction. Only the lowest and the highest modes are listed, and … stands for the rest.", "Wavevectors q are in the reciprocal axes of the conventional cell.", "The vibrations are calculated without spin–orbit coupling, which can shift them with such heavy atoms.", "We haven't tested the vibrations of any compound of Np, Pu, Am or Cm against measurement.", "The remaining notes are on the crystal's structure and ground state.", "Where empty 5f levels set the gap, that in r²SCAN can be far narrower than a hybrid functional's, and we haven't tested it against measurement.", "With spin–orbit coupling a gap in r²SCAN is usually too narrow, so it needn't be nearer the real one than the gap without."], "values": {"has_imaginary_modes": false, "highest_frequency_cm-1": 3653, "optical_frequencies_at_gamma_cm-1": [42, 43, 46, 49, 52, 56, 58, 60, 62, 63, 65, 69, 72, 74, 77, 78, 80, 81, 83, 89, 91, 92, 105, 107, 113, 113, 117, 124, 127, 127, 135, 140, 151, 162, 165, 169, 180, 185, 189, 195, 198, 202, 202, 211, 212, 217, 218, 252, 272, 275, 283, 290, 299, 300, 302, 310, 315, 324, 326, 330, 338, 344, 348, 350, 358, 379, 398, 508, 533, 626, 628, 634, 658, 663, 677, 681, 701, 716, 722, 731, 735, 750, 751, 763, 764, 768, 778, 792, 815, 852, 853, 923, 931, 943, 945, 956, 980, 981, 1032, 1048, 1092, 1608, 1608, 1645, 1648, 1739, 1752, 2851, 2863, 2906, 2942, 3105, 3112, 3113, 3122, 3512, 3515, 3516, 3527, 3619, 3623, 3645, 3649], "highest_longitudinal_frequency_at_gamma_cm-1": 3653, "frequencies_at_zone_boundary_cm-1": {"q = (1/2, 1/2, 0)": [26, 29, 33, 35, 40, 46, 53, 54, 56, 61, 62, 64, 65, 68, 72, 73, 73, 76, 80, 83, 83, 86, 88, 90, 96, 98, 103, 108, 114, 116, 125, 127, 132, 139, 146, 152, 161, 166, 177, 181, 185, 185, 193, 194, 201, 204, 210, 213, 217, 217, 261, 268, 279, 285, 293, 294, 299, 301, 312, 314, 329, 334, 334, 339, 345, 351, 355, 356, 383, 403, 520, 521, 621, 635, 638, 659, 672, 674, 685, 708, 713, 728, 737, 741, 746, 746, 760, 770, 773, 789, 798, 817, 849, 852, 923, 932, 944, 949, 955, 980, 980, 1037, 1048, 1092, 1608, 1608, 1645, 1648, 1739, 1752, 2855, 2860, 2907, 2958, 3108, 3118, 3125, 3126, 3513, 3513, 3523, 3523, 3622, 3622, 3645, 3652], "q = (0, 0, 1/2)": [27, 27, 35, 35, 52, 52, 60, 60, 64, 64, 66, 66, 69, 69, 70, 70, 74, 74, 78, 78, 80, 80, 91, 91, 97, 97, 107, 107, 116, 116, 127, 127, 134, 134, 144, 144, 164, 164, 175, 175, 187, 187, 189, 189, 199, 199, 214, 214, 217, 217, 264, 264, 280, 280, 294, 294, 309, 309, 314, 314, 322, 322, 337, 337, 340, 340, 357, 357, 389, 389, 526, 526, 627, 627, 664, 664, 672, 672, 678, 678, 724, 724, 745, 745, 748, 748, 762, 762, 782, 782, 805, 805, 855, 855, 936, 936, 939, 939, 955, 955, 1015, 1015, 1075, 1075, 1609, 1609, 1646, 1646, 1745, 1745, 2867, 2867, 2928, 2928, 3109, 3109, 3120, 3120, 3513, 3513, 3531, 3531, 3624, 3624, 3647, 3647], "q = (1, 0, 0)": [29, 33, 38, 38, 45, 50, 52, 57, 59, 60, 61, 63, 67, 72, 74, 75, 77, 77, 80, 83, 84, 85, 87, 90, 92, 97, 99, 102, 118, 119, 124, 135, 135, 141, 141, 146, 159, 161, 177, 185, 188, 189, 193, 193, 198, 201, 210, 212, 216, 222, 258, 280, 280, 283, 286, 287, 303, 305, 312, 314, 330, 331, 336, 337, 338, 344, 360, 366, 384, 404, 510, 534, 620, 631, 650, 658, 663, 680, 691, 695, 718, 734, 735, 742, 743, 745, 753, 754, 784, 800, 801, 817, 845, 850, 923, 931, 946, 951, 955, 979, 980, 1039, 1048, 1091, 1608, 1608, 1646, 1648, 1739, 1752, 2856, 2857, 2907, 2956, 3109, 3116, 3118, 3141, 3514, 3515, 3516, 3526, 3620, 3624, 3645, 3652], "q = (1/2, 1/2, 1/2)": [33, 36, 40, 47, 48, 49, 58, 58, 59, 60, 62, 65, 68, 68, 70, 73, 75, 76, 79, 81, 82, 86, 88, 93, 95, 97, 100, 110, 113, 120, 123, 130, 132, 138, 142, 150, 153, 167, 172, 184, 187, 188, 190, 191, 199, 204, 209, 212, 217, 220, 265, 266, 279, 283, 289, 296, 308, 310, 314, 316, 317, 322, 334, 338, 342, 342, 351, 362, 390, 392, 525, 535, 621, 634, 652, 663, 669, 670, 677, 699, 716, 720, 742, 742, 748, 752, 756, 764, 772, 790, 804, 811, 849, 855, 935, 936, 939, 942, 954, 956, 1015, 1017, 1074, 1075, 1609, 1609, 1646, 1647, 1745, 1745, 2855, 2862, 2930, 2935, 3108, 3110, 3118, 3131, 3513, 3517, 3517, 3534, 3620, 3624, 3647, 3649], "q = (1, 0, 1/2)": [45, 45, 49, 49, 50, 50, 56, 56, 59, 59, 63, 63, 67, 67, 68, 68, 72, 72, 80, 80, 85, 85, 91, 91, 99, 99, 106, 106, 113, 113, 127, 127, 131, 131, 149, 149, 160, 160, 176, 176, 188, 188, 194, 194, 203, 203, 212, 212, 214, 214, 267, 267, 280, 280, 295, 295, 304, 304, 317, 317, 323, 323, 336, 336, 344, 344, 352, 352, 393, 393, 529, 529, 627, 627, 655, 655, 669, 669, 700, 700, 716, 716, 740, 740, 750, 750, 752, 752, 786, 786, 809, 809, 849, 849, 935, 935, 942, 942, 955, 955, 1017, 1017, 1075, 1075, 1609, 1609, 1647, 1647, 1746, 1746, 2856, 2856, 2933, 2933, 3111, 3111, 3127, 3127, 3513, 3513, 3525, 3525, 3621, 3621, 3649, 3649]}, "dispersion_cm-1": {"(ζ, 0, 0)": {"ζ = 0": [0, 0, 0, 42, 43, 46, 49, 52, 56, 58, 60, 62, 63, 67, 69, 72, 74, "…", 3527, 3623, 3624, 3645, 3649], "ζ = 1/2*": [21, 22, 38, 42, 45, 45, 51, 53, 54, 61, 62, 63, 66, 67, 71, "…", 3525, 3621, 3624, 3645, 3650], "ζ = 1": [29, 33, 38, 38, 45, 50, 52, 57, 59, 60, 61, 63, 67, 72, 73, "…", 3526, 3620, 3624, 3645, 3652]}, "(0, ζ, 0)": {"ζ = 0": [0, 0, 0, 42, 44, 46, 49, 53, 56, 58, 60, 63, 63, 65, 69, 72, 74, "…", 3527, 3619, 3623, 3645, 3653], "ζ = 1/2*": [20, 25, 35, 37, 46, 47, 49, 54, 56, 61, 61, 63, 67, 68, 69, "…", 3526, 3619, 3624, 3645, 3652], "ζ = 1": [29, 33, 38, 38, 45, 50, 52, 57, 59, 60, 61, 63, 67, 72, 73, "…", 3526, 3620, 3624, 3645, 3652]}, "(0, 0, ζ)": {"ζ = 0": [0, 0, 0, 42, 43, 47, 49, 52, 57, 58, 60, 62, 63, 67, 69, 72, 74, "…", 3533, 3623, 3624, 3645, 3649], "ζ = 1/4*": [15, 16, 37, 42, 43, 46, 53, 58, 59, 61, 61, 62, 64, 68, 71, "…", 3532, 3623, 3624, 3646, 3649], "ζ = 1/2": [27, 27, 35, 35, 52, 52, 60, 60, 64, 64, 66, 66, 69, 69, 70, 70, 73, 73, 78, 78, 80, 80, 91, 91, 97, 97, 107, 107, 116, 116, "…", 3120, 3120, 3513, 3513, 3531, 3531, 3623, 3623, 3647, 3647]}}, "density_of_states": {"bin_width_cm-1": 200, "percent_of_modes": [35, 20, 2, 15, 8, 3, 0, 0, 5, 0, 0, 0, 0, 0, 3, 3, 0, 3, 3]}, "mean_frequency_cm-1": 808, "mean_frequency_by_element_cm-1": {"Rb": 75, "Np": 157, "O": 359, "H": 1669}, "debye_temperature_of_the_mean_frequency_K": 1550, "widest_gap_cm-1": 1099, "branch_groups": [{"branches": 50, "range_cm-1": [0, 222], "kinetic_energy_percent": {"O": 52, "Rb": 36}}, {"branches": 20, "range_cm-1": [252, 406], "kinetic_energy_percent": {"O": 91}}, {"branches": 2, "range_cm-1": [508, 535], "kinetic_energy_percent": {"O": 91}}, {"branches": 20, "range_cm-1": [620, 817], "kinetic_energy_percent": {"H": 66, "O": 31}}, {"branches": 2, "range_cm-1": [845, 855], "kinetic_energy_percent": {"H": 95}}, {"branches": 10, "range_cm-1": [923, 1092], "kinetic_energy_percent": {"H": 96}}, {"branches": 2, "range_cm-1": [1608, 1609], "kinetic_energy_percent": {"H": 95}}, {"branches": 2, "range_cm-1": [1645, 1648], "kinetic_energy_percent": {"H": 95}}, {"branches": 2, "range_cm-1": [1739, 1752], "kinetic_energy_percent": {"H": 95}}, {"branches": 2, "range_cm-1": [2851, 2879], "kinetic_energy_percent": {"H": 91}}, {"branches": 2, "range_cm-1": [2906, 2974], "kinetic_energy_percent": {"H": 95}}, {"branches": 4, "range_cm-1": [3105, 3148], "kinetic_energy_percent": {"H": 94}}, {"branches": 4, "range_cm-1": [3511, 3542], "kinetic_energy_percent": {"H": 94}}, {"branches": 2, "range_cm-1": [3619, 3628], "kinetic_energy_percent": {"H": 94}}, {"branches": 2, "range_cm-1": [3645, 3653], "kinetic_energy_percent": {"H": 94}}], "zero_point_energy_meV_per_atom": 150.2, "vibrational_free_energy_meV_per_atom": {"50 K": 150, "100 K": 147, "200 K": 135, "298 K": 116, "600 K": 30, "1000 K": -129}, "vibrational_entropy_J_per_K_mol_atoms": {"50 K": 3.2, "100 K": 7.9, "200 K": 15.3, "298 K": 20.9, "600 K": 32.9, "1000 K": 43.2}, "isochoric_heat_capacity_J_per_K_mol_atoms": {"50 K": 4.9, "100 K": 8.7, "200 K": 12.7, "298 K": 15.2, "600 K": 19.0, "1000 K": 21.2}, "isochoric_specific_heat_at_298_K_J_per_g_K": 0.495, "mean_on_site_force_constant_N_per_m": {"Rb": 35, "Np": 896, "O": 322, "H": 244}, "rms_displacement_along_one_axis_at_298_K_Å": {"Rb": 0.155, "Np": 0.11, "O": 0.161, "H": 0.186}, "rms_displacement_along_one_axis_at_0_K_Å": {"Rb": 0.055, "Np": 0.034, "O": 0.076, "H": 0.135}, "rms_displacement_by_axis_at_298_K_Å": {"Rb": {"a": 0.156, "b": 0.152, "c": 0.157}, "Np": {"a": 0.114, "b": 0.111, "c": 0.106}, "O": {"a": 0.163, "b": 0.167, "c": 0.155}, "H": {"a": 0.183, "b": 0.197, "c": 0.178}}}, "structure": {"cell": {"a": 12.204, "b": 11.001, "c": 7.824, "beta": 92.11}, "sites": [["Rb", "4e", 0, 0.0612, 0.25], ["Rb", "8f", 0.2, 0.4081, 0.4575], ["Np", "4c", 0.25, 0.25, 0], ["O", "4e", 0, 0.5126, 0.25], ["O", "8f", 0.0744, 0.3458, 0.9959], ["O", "8f", 0.0766, 0.1764, 0.5715], ["O", "8f", 0.1872, 0.117, 0.876], ["O", "8f", 0.2211, 0.1745, 0.2079], ["H", "8f", 0.0179, 0.2388, 0.5568], ["H", "8f", 0.0299, 0.4313, 0.842], ["H", "8f", 0.0561, 0.3896, 0.0987], ["H", "8f", 0.1028, 0.1764, 0.6909]], "relaxed_in": "r²SCAN", "starting_structure": "a calculated one from the Materials Project"}, "ground_state": {"method": "r²SCAN", "program": "dft", "energy_above_hull_meV_per_atom": 0, "magnetic_order": "none"}, "notes_on_the_results": {"notes": ["The zone's boundary is listed only where a wave doubles the cell. The softest mode there has 45% of its kinetic energy on Rb, 35% on Np and 20% on O."]}, "run_times": {"this_property": ["r²SCAN single point, 296 runs: from 23 s (42 atoms, 4×4×4 k-mesh) to 3.7 min (84 atoms, 32 k-points) on 16 vCPUs (AMD EPYC), summing to 12 h.", "r²SCAN DFPT permittivity and Born charges with their ground state (42 atoms, 30 k-points, 60-point k-mesh for the field's response in a reduced basis): 6.2 min on 16 vCPUs (AMD EPYC).", "phonopy, phonon spectrum and thermal properties from given force constants (42 atoms): 13 s on 4 vCPUs (AMD EPYC).", "phonopy, phonon density of states from given force constants (42 atoms): 5 s on 4 vCPUs (AMD EPYC).", "phonopy, phonon dispersion from given force constants (42 atoms): 2 s on 4 vCPUs (AMD EPYC).", "Together these used 187 vCPU-hours."]}}